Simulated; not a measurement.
{"formula": "Nb3V3Ir2", "space_group": "R32", "property": "orbital make-up of the electronic states", "method": {"name": "r²SCAN, with Löwdin's projections of the states", "program": "our DFT code", "known_error": "In our tests on 61 crystals, our DFT code and VASP agreed within 0.05 eV on a centre and 1 point on a share nine times in ten, but another choice of orbitals often changes a share by 10 to 60% of itself, and typically moves a centre by 0.1 eV, or by 0.3 for an early metal's d and 0.7 for a metal's p."}, "notes": ["Our DFT code projects the states on free atoms' orbitals, made orthogonal by Löwdin's method, and our own script averages over energy, so counts and shares are approximate.", "A shell's centre is the mean energy of the middle 80% of its filled states, over all its element's atoms, and its marks are the means around their 10% and 90% points. Its count includes its share of the bonds, so a formally empty shell has one too.", "Energies are from the Fermi level, and states are counted down to −12 eV, or −17 for Nb 4d and V 3d. A shell may have gaps between its marks, so its centre is a mean and needn't be a level. Weight in a distant band can pull a mark far out, and the centre too.", "Densities of states are of both spins, and are converged to about 5%, except beside narrow peaks and in dips. Those at the Fermi level are averaged over about 0.1 eV, so beside a steep edge they take in its tail.", "The rest of the states lies in shells that aren't named, such as most elements' outer s, or in no orbital, as between the atoms. Most metals' empty p shells aren't projected on, so their neighbours' counts and shares take in part of that weight.", "These states are calculated without spin–orbit coupling, which would split Ir 5d."], "values": {"filled_shells": {"Nb 4d": {"electrons_per_atom": 4.3, "centre_eV": -2.59, "lower_mark_eV": -5.0, "upper_mark_eV": -0.8}, "V 3d": {"electrons_per_atom": 3.9, "centre_eV": -1.85, "lower_mark_eV": -4.4, "upper_mark_eV": -0.5}, "Ir 5d": {"electrons_per_atom": 7.8, "centre_eV": -3.79, "lower_mark_eV": -4.9, "upper_mark_eV": -1.8}}, "states_at_the_fermi_level_per_eV_per_atom": 0.53, "mean_states_per_eV_per_atom_in_ranges_from_the_fermi_level": {"−1.5 to 0 eV": 0.98, "−0.3 to 0 eV": 0.48, "0 to 0.3 eV": 0.92, "0 to 1.5 eV": 1.03}, "shares_at_the_fermi_level_percent": {"V 3d": 52, "Nb 4d": 27, "Ir 5d": 12, "the rest": 9}, "states_at_the_fermi_level_per_eV_per_atom_of_its_element": {"Nb 4d": 0.39, "V 3d": 0.73, "Ir 5d": 0.25}}, "structure": {"cell": {"a": 7.019, "c": 8.614}, "sites": [["Nb", "9d", 0.7472, 0, 0], ["V", "9e", 0.2463, 0, 0.5], ["Ir", "6c", 0, 0, 0.2539]], "relaxed_in": "r²SCAN", "starting_structure": "a calculated one from the Materials Project"}, "ground_state": {"method": "r²SCAN", "program": "our DFT code", "energy_above_hull_meV_per_atom": 48, "magnetic_order": "none"}, "notes_on_the_results": {"notes": ["Within 1.5 eV of the Fermi level the density of states, per eV and atom and averaged over about 0.1 eV, is highest (1.46) at −1.40 eV. It stays above half of that from −2.12 to −0.68 eV, which reaches beyond those 1.5 eV. Within 1.5 eV of the Fermi level it is lowest (0.45) at −0.10 eV."]}, "run_times": {"this_property": ["Our DFT code, r²SCAN single point with density of states (8 atoms, 7×7×7 k-mesh, 13×13×13 k-mesh for the density of states): 27 s on 16 vCPUs (AMD EPYC)."]}}